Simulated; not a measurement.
{"formula": "CoRh3Pt2", "space_group": "C2/m", "property": "orbital make-up of the electronic states", "method": {"name": "r²SCAN, with Löwdin's projections of the states", "program": "our DFT code", "known_error": "In our tests on 61 crystals, our DFT code and VASP agreed within 0.05 eV on a centre and 1 point on a share nine times in ten, but another choice of orbitals often changes a share by 10 to 60% of itself, and typically moves a centre by 0.1 eV, or by 0.3 for an early metal's d and 0.7 for a metal's p."}, "notes": ["Our DFT code projects the states on free atoms' orbitals, made orthogonal by Löwdin's method, and our own script averages over energy, so counts and shares are approximate.", "A shell's centre is the mean energy of the middle 80% of its filled states, over all its element's atoms, and its marks are the means around their 10% and 90% points. Its count includes its share of the bonds, so a formally empty shell has one too.", "Energies are from the Fermi level, and states are counted down to −12 eV. A shell may have gaps between its marks, so its centre is a mean and needn't be a level. Weight in a distant band can pull a mark far out, and the centre too.", "Densities of states are of both spins, and are converged to about 5%, except beside narrow peaks and in dips. Those at the Fermi level are averaged over about 0.1 eV, so beside a steep edge they take in its tail.", "The rest of the states lies in shells that aren't named, such as most elements' outer s, or in no orbital, as between the atoms. Most metals' empty p shells aren't projected on, so their neighbours' counts and shares take in part of that weight.", "These states are calculated without spin–orbit coupling, which would split Pt 5d.", "The remaining notes are on the crystal's structure and ground state.", "r²SCAN puts the magnetic metals Cr, Fe and Co too low in energy beside many of their compounds, so one that has been made can seem unstable, most of all where that element is among its competing phases.", "r²SCAN can give a metal moments that are too large, or that the real one lacks, and can choose the wrong order."], "caution": "The crystal's structure or ground state is in some doubt; see the notes after the results.", "structure": {"cell": {"a": 13.378, "b": 2.697, "c": 4.688, "beta": 96.85}, "sites": [["Co", "2a", 0, 0, 0], ["Rh", "2d", 0, 0.5, 0.5], ["Rh", "4i", 0.1627, 0, 0.3875], ["Pt", "4i", 0.3392, 0, 0.1125]], "relaxed_in": "r²SCAN", "starting_structure": "a calculated one from the Alexandria database"}, "values": {"filled_shells": {"Co 3d": {"electrons_per_atom": 7.6, "centre_eV": -2.85, "lower_mark_eV": -5.1, "upper_mark_eV": -0.6}, "Rh 4d": {"electrons_per_atom": 8.2, "centre_eV": -2.91, "lower_mark_eV": -5.6, "upper_mark_eV": -0.6}, "Pt 5d": {"electrons_per_atom": 8.9, "centre_eV": -3.86, "lower_mark_eV": -6.1, "upper_mark_eV": -1.0}}, "states_at_the_fermi_level_per_eV_per_atom": 1.17, "mean_states_per_eV_per_atom_in_ranges_from_the_fermi_level": {"−1.5 to 0 eV": 1.28, "−0.3 to 0 eV": 1.16, "0 to 0.3 eV": 1.2, "0 to 1.5 eV": 0.93}, "shares_at_the_fermi_level_percent": {"Rh 4d": 56, "Pt 5d": 21, "Co 3d": 18, "the rest": 6}, "states_at_the_fermi_level_per_eV_per_atom_of_its_element": {"Co 3d": 1.25, "Rh 4d": 1.3, "Pt 5d": 0.72}}, "ground_state": {"method": "r²SCAN", "program": "our DFT code", "energy_above_hull_meV_per_atom": 59, "magnetic_order": "antiferromagnetic", "kind_of_order_is_decided_in_this_method": false}, "notes_on_the_results": {"notes": ["Within 1.5 eV of the Fermi level the density of states, per eV and atom and averaged over about 0.1 eV, is highest (1.41) at −1.10 eV. Within 1.5 eV of the Fermi level it is lowest (0.33) at the upper end of that range.", "The remaining notes are on the crystal's structure and ground state.", "The magnetic order is undecided, since the lowest states are too close to rank with confidence."]}, "run_times": {"this_property": ["Our DFT code, r²SCAN single point with density of states (24 atoms, 312 k-points, 1,008-point k-mesh for the density of states, spin-polarised): 3.3 min on 16 vCPUs (AMD EPYC)."]}}